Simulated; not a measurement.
{"formula": "C4N4S4Cl2", "space_group": "Pbca", "property": "spin–orbit splittings at the band edges", "method": {"name": "r²SCAN with spin–orbit coupling", "program": "dft", "known_error": "In our tests on 11 semiconductors with no atom heavier than tellurium, r²SCAN's split-off energies were typically 5% under the measured ones (in Carrier and Wei, arXiv:cond-mat/0403409), while its gaps are usually too narrow, and its spin splittings have had only one test against measurement (Sakano et al., arXiv:1205.3005)."}, "notes": ["The bands, and so the gap, were made self-consistent with spin–orbit coupling, with no atom moved.", "The crystal has an inversion, which with time reversal keeps every level twofold, so no band's spins are split.", "Coordinates of k are in the reciprocal axes of the conventional cell."], "caution": "The crystal's structure or ground state is in some doubt; see the notes after the results.", "values": {"r²SCAN_gap_without_the_coupling_eV": 1.23, "r²SCAN_gap_with_the_coupling_eV": 1.23, "valence_top_at": "near k = (0.25, 0, 0)", "conduction_bottom_at": "near k = (0.17, 0, 0)", "valence_spin_splitting_meV": 0, "valence_spin_splitting_coefficient_α_eV_Å": 0, "conduction_spin_splitting_meV": 0, "conduction_spin_splitting_coefficient_α_eV_Å": 0}, "structure": {"cell": {"a": 5.105, "b": 13.206, "c": 14.002}, "sites": [["C", "8c", 0.0642, 0.0294, 0.1399], ["C", "8c", 0.2201, 0.55, 0.0762], ["N", "8c", 0.0552, 0.601, 0.3155], ["N", "8c", 0.0969, 0.0193, 0.5278], ["S", "8c", 0.053, 0.2153, 0.1652], ["S", "8c", 0.146, 0.6794, 0.0695], ["Cl", "8c", 0.0391, 0.093, 0.8447]], "relaxed_in": "r²SCAN+rVV10", "starting_structure": "a measured one from the Crystallography Open Database"}, "ground_state": {"method": "r²SCAN+rVV10", "program": "dft", "energy_above_hull_meV_per_atom": 308, "magnetic_order": "none"}, "notes_on_the_results": {"notes": ["Without the coupling, neither edge is a threefold level that lies clear of the other bands, so no split-off energy is given.", "The remaining notes are on the crystal's structure and ground state.", "In our tests on crystals of molecules, so narrow a gap in r²SCAN+rVV10 was typically 25 to 40% narrower than HSE06's, which may itself be too narrow."]}, "run_times": {"this_property": ["r²SCAN single point (56 atoms, 12 k-points): 24 s on 4 vCPUs (Intel Xeon).", "r²SCAN single point (56 atoms, 40 k-points): 15 s on 16 vCPUs (Intel Xeon).", "r²SCAN single point with band energies, 3 runs (56 atoms, 12 k-points): from 6 s (bands at 8 k-points) to 42 s (bands at 57 k-points) on 16 vCPUs, summing to 73 s.", "r²SCAN+SOC single point with band energies (56 atoms, 12 k-points, with a search for the band edges over many further k-points): 92 s on 16 vCPUs (Intel Xeon).", "Together these used 50 vCPU-minutes."]}}